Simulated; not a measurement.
{"film": "amorphous In–Ga–Zn oxide (In:Ga:Zn = 2:1:2)", "defect": "an oxygen vacancy", "method": "Plane-wave PAW DFT in VASP 6.6.1, with the potentials In_d, Ga_d_GW, Zn, O and H, at 450 eV, in a periodic amorphous cell of about 72 metal atoms, made self-consistent at the one k-point (¼, ¼, ¼). Each run begins with a rough one in PBEsol, which in a charged cell gives a BRMIX warning, as it starts from neutral atoms. Every run is a single point at a structure that r²SCAN relaxed in our DFT code, in a cell that a learned potential had quenched. A defect's structure is a minimum from a search about one site. It needn't be the lowest there, nor its charge the stable one. The cell has one defect for about 100 O, and a uniform background cancels any charge. Its O are matched to the perfect film's by the least movement, which also names any vacant site, and a distance from the defect is from the nearest of that site and its H. r²SCAN and LAK are meta-GGAs, and HSE06 is a screened hybrid. A shift is a core electron's binding energy, as XPS sees it, less its element's mean in the perfect cell. An initial-state shift has no hole, and is that of the depth of r²SCAN's 1s level, for the metals too. A shift with the hole comes from the cost in total energy of taking an electron from one atom's O 1s, In 3d, Ga 2p or Zn 2p shell and out of the cell, while the valence electrons relax, without spin, and the atoms and the other core electrons are held. That cost less the 1s level's depth is set against its mean over eight O, or two atoms of that metal, drawn at random from the perfect cell, and the difference is added to the initial-state shift. A defect's cell is aligned with the perfect one on the levels of the half of the atoms that lie furthest from the defect. The atoms described are any hydroxyl's O, the nearest metal to any H on metal and, where electrons are trapped, the nearby metal or pair of metals whose spheres gain most s electrons in r²SCAN. Beside an H, those must also match the metals that hold the electrons in our DFT code. If that leaves no O or no metal, the most changed one is added, which is that within 4 Å whose 1s level the defect moves most, up or down. In, Ga and Zn count as bonded to O within 2.65, 2.35 and 2.5 Å, and to H within 2.45, 2.2 and 2.25, and H to O within 1.3.", "film's_making": "The film is modelled by 7 cubic, periodic and stoichiometric cells of 161 atoms, with no surface and no hydrogen of their own. A learned potential cooled each from a melt, at 10 K/ps from 1,900 to 700 K, at no pressure. 1 more of this film's cells was dropped for beginning to crystallise. r²SCAN relaxed the cells to zero pressure, though a cube keeps a shear stress of about 1 GPa, and aged them: it put a vacancy (neutral, and +2) or a proton at each O, or a hydride beside each metal atom, relaxed, undid that and relaxed again, and kept any form that was over 0.04 eV lower with no O–O or metal–metal bond. A wider search can still find lower ones. A sputtered or ALD film isn't made so, and its structure may differ.", "known_errors": "An initial-state shift can have the wrong sign beside a defect: in our first 450 or so defects, r²SCAN's hole added 0.4 to 1.0 eV at a hydroxyl, and took 0.3 to 1.0 eV from a metal with trapped electrons, 0.2 ± 0.1 from a hydride's metal and 0.1 ± 0.2 from an O beside a vacancy. Beside a charged defect that was alone, with no free carriers, the shifts would be roughly 0.2 eV higher for each positive charge and lower for each negative one, which can be 100% of them, and that isn't added. The few drawn atoms leave the zero of the shifts with a hole unsure by about 0.04 eV, or 8% of a shift of 0.5 eV. In five defects' cells, a cutoff of 600 eV or four k-points moved r²SCAN's shifts by at most 0.01 eV, or 2% of their mean size. Between gases, such shifts were within about 5% of those of PySCF with all electrons, though each metal had only two or three gases. No larger cell was tried, and no second code has repeated a film.", "lab_check": "Against hydroxyls' measured O 1s shifts in eight crystalline hydroxides and oxyhydroxides, r²SCAN's were 14% (0.16 eV) off on average, mostly too small, which passes our bar of 25%. LAK's and HSE06's were 12% off. In amorphous InGaZnO₄, ZnGa₂O₄ and ZnAl₂O₄, seven separations of O 1s from a metal's line, less the same in that metal's own oxide, were 92% (0.23 eV) off in r²SCAN, which misses that bar, though the sources themselves scatter by 0.1 to 0.3 eV. The shifts of metal–metal bonds in GaSe and InSe had the right sign and were 33% too small, but are too few for a test. No shift at a vacancy or a hydride was checked.", "series": "XPS shifts: oxygen vacancies in amorphous In–Ga–Zn oxide (In:Ga:Zn = 2:1:2)", "cell": {"name": "cell 4, site 93", "atoms_with_no_defect": "In28 Ga14 Zn28 O91", "side_Å": 12.72, "film's_density_g/cm³": 6.03}, "charge": "+2", "metals_about_the_vacant_site_in_the_perfect_film": "InZn3", "atoms_within_4_Å_of_the_defect_or_described_below,_by_their_numbers_in_this_cell,_xyz_in_Å": "the vacant site: 0.00 0.00 0.00; Zn 43: 1.23 -0.64 1.09; Zn 68: -0.86 2.51 -0.03; O 81: -1.23 -2.07 1.38; O 107: -1.96 -1.05 -1.69; O 77: 2.85 -0.42 0.01; O 85: -2.48 1.61 -0.09; O 99: 1.76 0.66 2.43; In 19: -0.71 -2.67 -1.48; O 140: -0.04 0.62 -3.10; O 70: 1.65 2.49 -1.58; O 146: 0.40 3.16 1.15; O 114: 1.59 -2.15 2.17; Zn 42: -1.52 -0.99 2.97; O 75: 0.71 -3.45 -0.25; O 83: -2.21 0.76 2.65; Ga 31: -1.75 -0.02 -3.15; Zn 45: -3.54 0.69 1.24", "about_this_form": ["The perfect film here is a lower form of the cell, to which the search for this defect led, though the drawn atoms are the first form's.", "The film doesn't go back once this defect is undone, so its changes include a lasting rearrangement."], "atoms": [{"line": "O 1s of atom 83", "is": "the most changed O within 4 Å", "neighbours_(and_how_many_O_each_metal_has)": "Ga at 1.80 Å (4 O), Zn at 1.91 Å (4 O), Zn at 1.94 Å (4 O)", "from_the_defect_Å": 3.54, "in_the_perfect_film": "Ga at 1.87 Å (4 O), Zn at 1.94 Å (4 O), Zn at 2.06 Å (4 O), Zn at 2.09 Å (4 O)", "moved_from_there_Å": 0.18, "initial-state_shift_in_r²SCAN_eV": -0.36, "of_which_the_change_from_the_perfect_film_eV": -1.21, "shift_with_the_hole_eV": {"r²SCAN": -0.07, "LAK": -0.09, "HSE06": -0.11}}, {"line": "Zn 2p of atom 42", "is": "the most changed metal within 4 Å", "neighbours": "O at 1.89, 1.91, 1.94 and 2.01 Å; nearest metal Ga at 2.86 Å", "from_the_defect_Å": 3.48, "in_the_perfect_film": "O at 1.89, 1.94, 1.95 and 1.97 Å; nearest metal Ga at 2.97 Å", "moved_from_there_Å": 0.05, "initial-state_shift_in_r²SCAN_eV": -0.88, "of_which_the_change_from_the_perfect_film_eV": -0.78, "shift_with_the_hole_eV": {"r²SCAN": -0.94, "LAK": -1.02, "HSE06": -0.96}}], "other_atoms_within_4_Å": {"columns": "the atom (and its neighbours), its distance from the defect in Å, its initial-state shift in r²SCAN, and the change in that from the perfect film, in eV", "rows": ["Zn 43 (3 O, was 4 O) 1.76 0.54 0.56", "Zn 68 (3 O, was 4 O) 2.66 0.50 0.44", "O 81 (InGaZn, was In2GaZn) 2.78 -0.46 -0.88", "O 107 (In2Ga) 2.79 -0.04 -0.16", "O 77 (In3Zn, was In2Zn2) 2.89 0.07 -0.12", "O 85 (InZn2, was InZn3) 2.96 -0.46 -0.48", "O 99 (In3Zn) 3.07 0.08 0.21", "In 19 (5 O) 3.14 0.34 0.16", "O 140 (In2Ga) 3.17 -0.14 -0.26", "O 70 (InZn2) 3.38 -0.77 0.11", "O 146 (InGaZn2) 3.39 0.09 -0.17", "O 114 (In2Zn) 3.44 -0.40 -0.18", "O 75 (In3, was In2Zn) 3.53 -0.43 0.07", "Ga 31 (4 O) 3.61 -0.15 -0.15", "Zn 45 (4 O) 3.82 -0.28 -0.77"]}, "initial-state_shifts_in_r²SCAN_of_the_cell's_90_O": {"mean_change_from_the_perfect_film_of_the_11_within_4_Å_eV": -0.28, "greatest_eV": {"here": 0.8, "at_the_same_sites_in_the_perfect_film": 0.92}, "number_over_+0.8_eV": {"here": 0, "at_the_same_sites_in_the_perfect_film": 2}}, "rough_addition_to_the_shifts_beside_the_defect_if_it_were_alone,_with_no_background_or_free_carriers,_as_a_point_charge_in_the_film's_calculated_static_permittivity_eV": 0.4, "mean_seconds_for_one_hole_on_16_vCPUs,_with_the_last_two_starting_from_r²SCAN's_orbitals": {"the start in PBEsol": 280, "r²SCAN": 426, "LAK": 460, "HSE06": 2520}, "run_times": ["r²SCAN ground state, with core levels and field gradients, in VASP, 2 runs (160 to 161 atoms): 605 to 649 s each on 16 vCPUs (AMD EPYC, Intel Xeon).", "single points with a core hole in r²SCAN, then LAK, then HSE06, in VASP, 2 runs (160 atoms): 3,130 to 4,244 s each on 16 vCPUs (Intel Xeon).", "LAK ground state, with core levels and field gradients, in VASP (160 atoms): 638 s on 16 vCPUs (Intel Xeon).", "HSE06 ground state, with core levels and field gradients, in VASP (160 atoms): 2,602 s on 16 vCPUs (Intel Xeon)."]}